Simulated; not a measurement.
{"formula": "CsAsP2O8", "space_group": "R-3", "property": "refractive index and optical absorption", "method": {"name": "r²SCAN by independent particles, moved to HSE06's gap, without excitons, local fields, phonons or spin–orbit coupling", "program": "dft", "known_error": "In our tests on 54 crystals with direct gaps over 1.2 eV, it missed the refractive index measured below the gap by 3% on average, while Abbe numbers were about a quarter too high, and absorption near the edge was often only half the measured."}, "notes": ["Coordinates of k are in the reciprocal axes of the conventional cell.", "The remaining notes are on the crystal's structure and ground state.", "The gap in r²SCAN is typically 20 to 30% too narrow, by our tests."], "structure": {"cell": {"a": 4.66, "c": 27.909}, "sites": [["Cs", "3a", 0, 0, 0], ["As", "3b", 0, 0, 0.5], ["P", "6c", 0, 0, 0.2251], ["O", "6c", 0, 0, 0.2781], ["O", "18f", 0.0011, 0.3768, 0.8717]], "relaxed_in": "r²SCAN", "starting_structure": "a calculated one from the Alexandria database"}, "values": {"refractive_index_at_long_wavelengths": 1.64, "electronic_permittivity": 2.68, "refractive_index_at_589_nm": 1.65, "refractive_index_at_589_nm_by_polarisation": {"across c": 1.64, "along c": 1.68}, "birefringence_at_long_wavelengths": 0.036, "birefringence_at_589_nm": 0.041, "abbe_number": 56, "onset_of_direct_absorption_at_1_per_μm_eV": 5.75, "onset_above_band_gap_eV": 0.25, "onset_of_direct_absorption_at_10_per_μm_eV": 5.87, "direct_absorption_at_589_nm_per_μm": 0, "efficiency_of_an_ideal_solar_cell_0.5_μm_thick_by_direct_absorption_percent": 0.0}, "ground_state": {"method": "r²SCAN", "program": "dft", "energy_above_hull_meV_per_atom": 0, "magnetic_order": "none"}, "notes_on_the_results": {"notes": ["Every transition is moved up by 1.26 eV, which makes the least direct gap 5.62 eV, as in HSE06. The band gap in HSE06 is 5.49 eV, and without phonons nothing is absorbed between the two.", "The transition across r²SCAN's least direct gap, at a point near k = (0, 0.02, 0.6), is weak: its Kane energy 2|p|²/m is 0.03 eV, as a mean over polarisations (0.05 across c and 0.00 along c). That is summed over the 2 transitions within about 0.03 eV of the lowest. The first transition at that point whose mean Kane energy is 1 eV or more lies 1.39 eV higher.", "Some polarisation reaches 1 per μm at 5.69 eV, and at 5.84 eV all of them do, a spread of 0.15 eV. By axis, it is first reached at 5.84 eV across c and 5.69 eV along c.", "Up to 13 eV, the mean ε₂, smoothed by 0.1 eV, has 7 peaks, of which the lowest in energy and the most prominent are 2.1 at 6.0 eV, 1.1 at 6.9 eV, 1.8 at 10.2 eV and 3.1 at 12.5 eV.", "The onsets share the error of HSE06's gap. In our tests on crystals other than halides to which it gave 4 to 6 eV, HSE06 missed 14 measured band gaps by 0.4 eV on average, nearly always too narrow, and 28 edges of absorption by as much, either way."]}, "run_times": {"this_property": ["HSE06 single point with band energies (12 atoms, 32 k-points, bands at 3 k-points): 15 s on 16 vCPUs (Intel Xeon).", "r²SCAN single point with independent-particle optics (12 atoms, 100 k-points, 79 bands, k·p interpolation between the k-points): 33 s on 4 vCPUs (Intel Xeon).", "r²SCAN single point with independent-particle optics (12 atoms, 100 k-points, 1 k-point for the optics, 22 empty bands): 16 s on 4 vCPUs (Intel Xeon).", "Together these used 7.3 vCPU-minutes."]}}